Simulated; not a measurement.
{"formula": "ScSi", "space_group": "Cmcm", "property": "relaxed structure and ground state", "method": {"name": "optB86b-vdW", "program": "VASP 6.6.1", "in_general": "The crystal is relaxed with density functional theory in VASP, a plane-wave PAW code, using optB86b-vdW, a nonlocal van der Waals functional, with spin. DFT starts from a learned potential's guess (PET-MAD or PET-OMat) where that lies near the starting structure, and from the starting structure too where the guess goes far. A few collinear magnetic orders are tried wherever a moment survives, and the relaxation keeps the starting symmetry unless such an order lowers it. All this is at 0 K, for perfectly ordered crystals, without zero-point energy, spin–orbit coupling or a Hubbard U. VASP gives the energies, forces and stresses, and our own optimiser moves the atoms and the cell, with the stress corrected for the finite cutoff."}, "values": {"volume_Å3_per_atom": 17.9, "density_g_per_cm3": 3.39, "formation_energy_eV_per_atom": -0.87, "band_gap_eV": 0.0, "magnetic_order": "none"}, "structure": {"cell": {"a": 3.972, "b": 9.863, "c": 3.656}, "sites": [["Sc", "4c", 0, 0.139, 0.25], ["Si", "4c", 0, 0.418, 0.25]], "relaxed_in": "optB86b-vdW", "starting_structure": "a calculated one from the Materials Project", "before_relaxation": {"space_group": "Cmcm", "cell": {"a": 3.994, "b": 9.907, "c": 3.667}, "sites": [["Sc", "4c", 0, 0.1392, 0.25], ["Si", "4c", 0, 0.4194, 0.25]]}}, "notes_on_the_results": {"notes": ["Relaxed ScSi: space group Cmcm, 4 atoms in the primitive cell, 17.90 Å³ per atom, 3.39 g/cm³", "Neighbours: Sc has 7 Si (1 at 2.75, 4 at 2.76 and 2 at 2.95 Å) and 8 Sc (2 at 3.30, 4 at 3.48 and 2 at 3.66 Å). Si has 2 Si at 2.44 Å (97° apart) and 7 Sc (1 at 2.75, 4 at 2.76 and 2 at 2.95 Å).", "Formation energy: −0.870 eV per atom, from hcp Sc (space group P6_3/mmc) and Si (space group Fd-3m).", "Magnetism: no moments. No lower state came from starting with parallel spins.", "Band gap (optB86b-vdW): none, so it is a metal. The density of states at the Fermi level, averaged over about 0.1 eV, is 0.53 per eV per atom."]}, "run_times": {"this_calculation": ["VASP, optB86b-vdW single point, 3 runs (4 atoms, light settings): from 25 s (75 k-points, spin-polarised) to 34 s (336 k-points, spin-polarised) on 16 vCPUs, summing to 84 s.", "The learned potential PET-OMat, finite-difference Hessian to precondition DFT's relaxation, 2 runs (4 atoms): 7 s each on 4 vCPUs (AMD EPYC).", "VASP, optB86b-vdW relaxation, 2 runs (4 atoms, 3 steps): 56 s (256 k-points) and 3.3 min (1,600 k-points) on 16 vCPUs.", "VASP, optB86b-vdW single point with band energies (4 atoms, 720 k-points, bands at 256 k-points): 54 s on 16 vCPUs (Intel Xeon).", "Together these used 1.8 vCPU-hours."]}}